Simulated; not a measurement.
{"formula": "Ag2S2O7", "space_group": "P-1", "property": "Bader charges", "method": {"name": "r²SCAN, with Bader's analysis of the density", "program": "our DFT code", "known_error": "In our tests on over 100 crystals, our DFT code's and VASP's mean charges of an element differed by 0.01 e in the median, and by about 0.3 e at most, in perchlorates, where our DFT code's match a calculation with all the electrons."}, "notes": ["Sites are numbered by element in the order of the structure's list, and are given only where an element's atoms differ by 0.05 e or more.", "A Bader charge is not an oxidation state: in a salt it's usually smaller, and in an alloy it also counts how the atoms share the space.", "Our own script averages the atoms' charges, and gives any maximum of the density on a bond between two like atoms of a non-metal or metalloid to those atoms.", "The remaining notes are on the crystal's structure and ground state.", "A crystal with this formula and space group has been made, but this one began from another, predicted structure, and needn't have the same arrangement of atoms.", "r²SCAN puts Cu's and Ag's filled d levels too high, so such a compound's gap is typically 0.8 to 1.5 eV too narrow, and can close."], "structure": {"cell": {"a": 6.909, "b": 6.994, "c": 6.954, "alpha": 83.54, "beta": 61.82, "gamma": 84.84}, "sites": [["Ag", "2i", 0.1288, 0.1788, 0.2358], ["Ag", "2i", 0.2657, 0.3603, 0.6991], ["S", "2i", 0.2355, 0.6666, 0.2477], ["S", "2i", 0.3606, 0.8484, 0.8064], ["O", "2i", 0.1061, 0.5267, 0.222], ["O", "2i", 0.1028, 0.8354, 0.3484], ["O", "2i", 0.2119, 0.7239, 0.7922], ["O", "2i", 0.2635, 0.0359, 0.8821], ["O", "2i", 0.3766, 0.5826, 0.3388], ["O", "2i", 0.418, 0.7402, 0.0024], ["O", "2i", 0.4191, 0.1485, 0.3744]], "relaxed_in": "r²SCAN", "starting_structure": "a calculated one from the Alexandria database"}, "values": {"mean_charges_e": {"Ag": 0.81, "S": 3.95, "O": -1.36}, "charges_of_unlike_sites_e": {"O1": -1.37, "O2": -1.38, "O3": -1.37, "O4": -1.38, "O5": -1.38, "O6": -1.27, "O7": -1.37}, "mean_basin_volumes_Å3": {"Ag": 19.1, "S": 3.8, "O": 14.4}}, "ground_state": {"method": "r²SCAN", "program": "our DFT code", "energy_above_hull_meV_per_atom": 0, "magnetic_order": "none"}, "run_times": {"this_property": ["Our DFT code, r²SCAN single point with Bader charges (22 atoms, 150 k-points): 21 s on 16 vCPUs (AMD EPYC)."]}}